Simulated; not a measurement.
{"formula": "Co3Ga7", "space_group": "Im-3m", "property": "Bader charges", "method": {"name": "r²SCAN, with Bader's analysis of the density", "program": "our DFT code", "known_error": "In our tests on over 100 crystals, our DFT code's and VASP's mean charges of an element differed by 0.01 e in the median, and by about 0.3 e at most, in perchlorates, where our DFT code's match a calculation with all the electrons."}, "notes": ["Sites are numbered by element in the order of the structure's list, and are given only where an element's atoms differ by 0.05 e or more.", "A range is over the atoms of one site, which the magnetic order or its distortion makes unlike.", "A Bader charge is not an oxidation state: in a salt it's usually smaller, and in an alloy it also counts how the atoms share the space.", "Our own script averages the atoms' charges, and gives any maximum of the density on a bond between two like atoms of a non-metal or metalloid to those atoms.", "Electrons between the atoms, as in an electride, count as an atom's unless the density has a maximum there.", "The remaining notes are on the crystal's structure and ground state.", "r²SCAN puts the magnetic metals Cr, Fe and Co too low in energy beside many of their compounds, so one that has been made can seem unstable, most of all where that element is among its competing phases.", "r²SCAN can give a metal moments that are too large, or that the real one lacks, and can choose the wrong order."], "caution": "The crystal's structure or ground state is in some doubt; see the notes after the results.", "structure": {"cell": {"a": 8.374}, "sites": [["Co", "12e", 0.3558, 0, 0], ["Ga", "12d", 0.25, 0, 0.5], ["Ga", "16f", 0.1582, 0.1582, 0.1582]], "relaxed_in": "r²SCAN", "starting_structure": "a calculated one from the Alexandria database"}, "values": {"mean_charges_e": {"Co": -0.54, "Ga": 0.23}, "charges_of_unlike_sites_e": {"Co": {"from": -0.56, "to": -0.49}, "Ga1": 0.35, "Ga2": 0.14}, "mean_basin_volumes_Å3": {"Co": 13.5, "Ga": 15.2}}, "ground_state": {"method": "r²SCAN", "program": "our DFT code", "energy_above_hull_meV_per_atom": 105, "magnetic_order": "antiferromagnetic"}, "notes_on_the_results": {"notes": ["The remaining notes are on the crystal's structure and ground state.", "In its magnetic order, a distortion strains the crystal by up to 0.3% and shifts atoms by up to 0.04 Å, which is averaged out in the structure that is given."]}, "run_times": {"this_property": ["Our DFT code, r²SCAN single point with Bader charges (40 atoms, 256 k-points, spin-polarised): 3.3 min on 16 vCPUs (AMD EPYC)."]}}